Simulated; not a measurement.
{"formula": "CuGaS2", "space_group": "I-42d", "property": "an insulator's quasiparticle gap, as photoemission measures it", "method": {"name": "G₀W₀, starting from the crystal as relaxed in r²SCAN", "program": "dft", "settings": {"start": "r²SCAN"}, "as_run": ["G₀W₀ from r²SCAN, by the DFT code, on the structure that r²SCAN relaxed in the DFT code, with the screening's full dependence on frequency and without spin–orbit coupling or phonons."], "by_quantity": ["band gap, least direct gap: G₀W₀ from r²SCAN"], "in_general": "One step of many-body perturbation theory corrects a starting functional's band edges for screened exchange and correlation. Excitons, phonons and spin–orbit coupling, which usually lower absorption edges, are left out. Started from r²SCAN it averaged 0.1 eV above 24 simple solids' measured gaps, and started from HSE06 0.3, scattering by 0.2. Those tests extrapolated the basis, where this calculation takes the DFT code's correction for it, and their errors needn't hold where compact d or f levels form a band edge. The DFT code calculates the quasiparticle levels. Our own scripts extrapolate them in k-points, apply the DFT code's correction for the incomplete basis, interpolate the corrections onto the crystal's denser bands, and for heavy atoms may estimate spin–orbit coupling from its effect in r²SCAN."}, "notes": ["G₀W₀ from r²SCAN, by the DFT code, on the structure that r²SCAN relaxed in the DFT code, with the screening's full dependence on frequency and without spin–orbit coupling or phonons."], "caution": "Some of these results are doubtful; see the notes after them.", "structure": {"cell": {"a": 5.319, "c": 10.513}, "sites": [["Cu", "4a", 0, 0, 0], ["Ga", "4b", 0, 0, 0.5], ["S", "8d", 0.2501, 0.25, 0.125]], "relaxed_in": "r²SCAN", "starting_structure": "a measured one from the Crystallography Open Database"}, "values": {"band_gap_by_G₀W₀_from_r²SCAN_in_eV": 2.16, "least_direct_gap_by_G₀W₀_from_r²SCAN_in_eV": 2.16, "excess_of_the_least_direct_gap_over_the_band_gap_by_G₀W₀_from_r²SCAN_in_eV": 0}, "notes_on_the_results": {"notes": ["Band gap by G₀W₀: 2.16 eV, direct, at Γ.", "In r²SCAN, G₀W₀'s two edge states lie 1.25 eV apart. With bare exact exchange in place of r²SCAN's exchange and correlation they would lie 10.7 eV apart, so screening takes back 8.5 eV. The quasiparticles' weights Z are 0.72 at the top and 0.79 at the bottom.", "Convergence: 75 k-points, with the screening and the empty bands cut off at 100 eV, give an unconverged 1.70 eV between the final edge states. Extrapolating the mesh, from 32 and 75 points, changes that by +0.02 eV. The DFT code's own correction for the incomplete basis, taken from two further runs on that finer mesh, one without it and one with it and with the program's own choice of bands and screening cutoff, changes those states' separation by +0.43 eV. The numerical error is about ±0.25 eV, mostly from the basis. That error's share from the basis isn't measured for this crystal, but is taken as 40% of the correction, and at least 0.25 eV.", "The compact d levels of Cu converge very slowly with the basis in GW, so where they form a band edge, the gap rests on the DFT code's correction for that basis, and may be off by a few tenths of an eV. Spin–orbit coupling changes r²SCAN's gap by under 0.02 eV."], "on_the_method": {"caveats": ["The compact d levels of Cu converge very slowly with the basis in GW, so where they form a band edge, the gap rests on the DFT code's correction for that basis, and may be off by a few tenths of an eV.", "The numerical error is about ±0.25 eV, mostly from the basis. That error's share from the basis isn't measured for this crystal, but is taken as 40% of the correction, and at least 0.25 eV."], "uncertainty_of_the_calculation": {"band gap": "0.25 eV"}}}, "run_times": {"this_calculation": ["G₀W₀@r²SCAN quasiparticle energies with their ground state, 2 runs (8 atoms, 382 bands, 100 eV screening cutoff): 93 s (32 k-points) and 4.7 min (75 k-points) on 4 vCPUs (AMD EPYC).", "G₀W₀@r²SCAN quasiparticle energies without the basis correction, with their ground state (8 atoms, 75 k-points, 382 bands, 100 eV screening cutoff): 43 s on 4 vCPUs (Intel Xeon).", "G₀W₀@r²SCAN quasiparticle energies with the basis correction, with their ground state (8 atoms, 75 k-points, 247 bands, 100 eV screening cutoff): 48 s on 4 vCPUs (Intel Xeon).", "r²SCAN single point with band energies, 2 runs (8 atoms, 75 k-points): 4 s (bands at 1 k-point) and 10 s (bands at 16 k-points) on 4 vCPUs (Intel Xeon).", "r²SCAN+SOC single point with band energies (8 atoms, 75 k-points, with a search for the band edges over many further k-points): 45 s on 16 vCPUs (Intel Xeon).", "Together these used 44 vCPU-minutes."]}}